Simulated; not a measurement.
{"formula": "LiCuNpS3", "space_group": "Cmcm", "property": "electric field gradients and quadrupole couplings", "method": {"name": "r²SCAN", "program": "dft", "known_error": "In our tests on 74 crystals, none a known magnet or with a U, 83 quadrupole couplings lay typically 10% from the measured ones, but small ones can be far off, and in four salts with nearly degenerate d orbitals Fe's Mössbauer splittings were mostly 1.6 to 3 times too large."}, "notes": ["The gradients are for atoms at rest. Vzz is the tensor's principal value of largest size. A coupling is the size of eQVzz/h, for the isotope's tabulated quadrupole moment Q (Stone, IAEA, INDC(NDS)-0833, 2021). A site's number counts its element's sites in the structure's order.", "Spin–orbit coupling is left out, which can move the gradients at and beside Np. In our tests it moved some heavy elements' by next to nothing, and Bi's in Bi₂Se₃ by over half.", "The remaining notes are on the crystal's structure and ground state.", "A partly filled 5f shell has several states in r²SCAN, and a calculation can end in one that is up to 0.1 eV per atom above the lowest, with another gap and another ranking of the magnetic orders.", "The ground state's moments on neptunium are the spins alone, without the orbital moments that spin–orbit coupling brings. The real moments on neptunium, and their order, may be quite different, or they may vanish.", "r²SCAN puts the filled 5f levels of neptunium too high and the empty ones too low, so the real gap may be much wider than r²SCAN's.", "r²SCAN can choose the wrong magnetic order, or give one to a crystal that really has none."], "structure": {"cell": {"a": 3.872, "b": 12.123, "c": 10.338}, "sites": [["Li", "4c", 0, 0.2492, 0.25], ["Cu", "4c", 0, 0.5231, 0.25], ["Np", "4a", 0, 0, 0], ["S", "4c", 0, 0.914, 0.25], ["S", "8f", 0, 0.3613, 0.5777]], "relaxed_in": "r²SCAN", "starting_structure": "a calculated one from the Open Quantum Materials Database"}, "values": {"sites": {"Li": {"Vzz_1e21_V_per_m2": -0.054, "asymmetry": 0.34, "isotope": "7Li", "quadrupole_coupling_size_MHz": 0.052, "highest_NQR_line_MHz": 0.026}, "Cu": {"Vzz_1e21_V_per_m2": 0.68, "asymmetry": 0.21, "Vzz_axis": "along b", "isotope": "63Cu", "quadrupole_coupling_size_MHz": 3.61, "highest_NQR_line_MHz": 1.82}, "Np": {"Vzz_1e21_V_per_m2": null}, "S1": {"Vzz_1e21_V_per_m2": 4.62, "asymmetry": 0.27, "isotope": "33S", "quadrupole_coupling_size_MHz": 7.75, "highest_NQR_line_MHz": 3.92}, "S2": {"Vzz_1e21_V_per_m2": 4.8, "asymmetry": 0.05, "isotope": "33S", "quadrupole_coupling_size_MHz": 8.06, "highest_NQR_line_MHz": 4.03}}}, "ground_state": {"method": "r²SCAN", "program": "dft", "energy_above_hull_meV_per_atom": 6, "magnetic_order": "antiferromagnetic"}, "notes_on_the_results": {"notes": ["In 10²¹ V/m², Vzz comes out as +22.3 (asymmetry 0.59) at Np. That isn't given as a value, since the f shell may be partly filled, and this calculation can't be relied on for which of its orbitals are filled.", "By Löwdin's projections, Cu's d orbitals hold 9.71 electrons, and dxy + dx²−y² − (dxz + dyz)/2 − dz² is −0.01, with z along the axis of Vzz. These counts move charge from anions to cations, so they compare only between sites with like neighbours, and to about 0.03 electron. A positive imbalance makes Vzz more positive, but uneven p orbitals, which aren't counted, often outweigh it.", "The gradients are those of the magnetic state, whose order, uneven filling of the orbitals or slight distortion can give a site a gradient or an asymmetry that the structure's symmetry forbids. Where it makes a site's atoms differ, the largest is given. Vzz runs from +0.65 to +0.68 at Cu. An NQR line leaves out the hyperfine field of that order, which would split it."]}, "run_times": {"this_property": ["r²SCAN single point with electric field gradients (24 atoms, 80 k-points, spin-polarised): 7.0 min on 16 vCPUs (Intel Xeon).", "r²SCAN single point (24 atoms, 80 k-points, spin-polarised): 7.0 min on 16 vCPUs (Intel Xeon).", "Together these used 3.7 vCPU-hours."]}}